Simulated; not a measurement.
{"formula": "Lu2CuO4", "space_group": "I4/mmm", "property": "Raman spectrum", "method": {"name": "harmonic modes at Γ, from force constants by displacements in r²SCAN", "program": "The DFT code, with our own scripts for the modes and their symmetries", "known_error": "In our tests on 11 magnets with a gap, ten of them with a U, half of 62 measured Raman lines were met within 1.2%, and nine in ten within 3.8%."}, "notes": ["The magnetic order has less symmetry than the atoms, and the modes are averaged over its domains, so any splitting that it causes is left out.", "Scattering by magnons is left out.", "Wavevectors q are in the reciprocal axes of the conventional cell.", "The remaining notes are on the crystal's structure and ground state.", "r²SCAN can choose the wrong magnetic order, or give one to a crystal that really has none."], "caution": "Some of these results are doubtful; see the notes after them.", "structure": {"cell": {"a": 3.799, "c": 11.359}, "sites": [["Lu", "4e", 0, 0, 0.3481], ["Cu", "2a", 0, 0, 0], ["O", "4c", 0, 0.5, 0], ["O", "4d", 0, 0.5, 0.25]], "relaxed_in": "r²SCAN", "starting_structure": "a calculated one from the Alexandria database"}, "values": {"lines_allowed_by_symmetry": 4, "strongest_line_cm-1": null, "strongest_line_percent_of_area": null, "strongest_line_efficiency_1e-9_per_cm_per_sr": null, "total_efficiency_1e-9_per_cm_per_sr": null, "lines": [{"frequency_cm-1": 112, "symmetry": "Eg", "kinetic_energy_and_motion": "Lu 100%"}, {"frequency_cm-1": 205, "symmetry": "A1g", "kinetic_energy_and_motion": "Lu 100%"}, {"frequency_cm-1": 378, "symmetry": "B1g", "kinetic_energy_and_motion": "O 100%"}, {"frequency_cm-1": 555, "symmetry": "Eg", "kinetic_energy_and_motion": "O 100%"}], "optical_modes_by_where_symmetry_allows_them": {"Raman": "A1g + B1g + 2Eg", "infrared": "3A2u + 4Eu", "neither Raman nor infrared": "B2u"}}, "ground_state": {"method": "r²SCAN", "program": "dft", "energy_above_hull_meV_per_atom": 78, "magnetic_order": "antiferromagnetic"}, "notes_on_the_results": {"notes": ["The lines' areas aren't calculated. The DFT code gives a magnet's only in a GGA, and in PBEsol without a U this one has no gap, or almost none.", "Its harmonic spectrum, by frozen waves, has a mode of 230i cm⁻¹ at q = (1/2, 1/2, 0), so the crystal may distort at 0 K, and all of this is for the undistorted structure.", "The remaining notes are on the crystal's structure and ground state.", "Without a U, the gap in r²SCAN of a compound with moments on an open d shell can be several times too narrow."]}, "run_times": {"this_property": ["r²SCAN finite-difference Γ-point phonons with their ground state (14 atoms, 128 k-points, spin-polarised): 8.4 min on 16 vCPUs (AMD EPYC).", "PBEsol single point (14 atoms, 72 k-points, spin-polarised): 10 s on 4 vCPUs (Intel Xeon).", "Together these used 2.2 vCPU-hours."]}}